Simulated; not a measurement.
{"formula": "Sc3AuAl2", "space_group": "P4/mmm", "property": "relaxed structure and formation energy", "method": {"name": "r²SCAN", "program": "our DFT code", "known_error": "On alloys and other crystals with few anions or none in our tests, it missed measured formation enthalpies by 0.05 eV per atom and volumes by 1.5% on average. Its competing phases and elements may have used any of our builds. Put on one zero, their energies agreed within 0.13 meV per atom in nine of ten, but about one magnetic run in fifty ended in another state."}, "notes": ["The values with spin–orbit coupling rest on a further run, with no atom moved. All the others leave it out. In our tests on six compounds, our DFT code and VASP differed by 0.01 eV per atom on average in the coupling's effect on the formation energy.", "The hull is built from a list of measured and predicted phases of these elements, in the same method. Most of those were relaxed by a learned potential and then loosely by DFT, which in a few left the potential's cell as it was.", "In our tests the cohesive energies of 22 transition metals missed by 0.4 eV per atom on average, and a compound carries its elements' errors in proportion.", "The states at the Fermi level are averaged over about 0.1 eV.", "A label such as Sc1 counts that element's sites, in the structure's order.", "The formation energy is relative to hcp Sc (ferromagnetic in r²SCAN, unlike the real metal; the moments lower that metal by about 40 meV per Sc atom), fcc Au and fcc Al.", "Our list of phases has no other structure of this formula, so none was compared."], "values": {"formation_energy_eV_per_atom": -0.587, "energy_above_hull_meV_per_atom": 37, "cohesive_energy_eV_per_atom": 4.37, "band_gap_eV": 0.0, "states_at_fermi_level_per_eV_per_atom": 0.56, "unenhanced_sommerfeld_coefficient_mJ_per_K2_per_mol_of_atoms": 1.32, "density_g_per_cm3": 5.52, "volume_Å3_per_atom": 19.35, "magnetic_order": "none", "formation_energy_with_spin_orbit_eV_per_atom": -0.6, "band_gap_with_spin_orbit_eV": 0.0, "states_at_fermi_level_with_spin_orbit_per_eV_per_atom": 0.55, "dimensions_of_bonding": 3, "is_polar": false, "nearest_neighbours_Å": {"Sc–Al": 2.92, "Sc–Au": 2.92}, "neighbours": {"Sc1": "8 Al at 2.92 Å and 6 Sc (2 at 3.32 and 4 at 3.43 Å)", "Sc2": "4 Au at 2.92 Å, 4 Al at 2.96 Å and 6 Sc (1 at 3.25, 1 at 3.32 and 4 at 3.43 Å)", "Au": "8 Sc at 2.92 Å, 2 Al at 3.31 Å and 4 Au at 3.43 Å", "Al": "8 Sc (4 at 2.92 and 4 at 2.96 Å), 1 Al at 3.26 Å and 1 Au at 3.31 Å"}, "lowest_mixture_of_other_formulas": [{"formula": "ScAl", "space_group": "Pbam", "share_of_atoms": 0.5, "formation_energy_eV_per_atom": -0.479, "structure_is_from": "OQMD"}, {"formula": "Sc2Au", "space_group": "Pnma", "share_of_atoms": 0.25, "formation_energy_eV_per_atom": -0.715, "structure_is_from": "the Materials Project"}, {"formula": "ScAuAl", "space_group": "P-62c", "share_of_atoms": 0.25, "formation_energy_eV_per_atom": -0.824, "structure_is_from": "the Materials Project"}], "energy_above_that_mixture_meV_per_atom": 37}, "structure": {"cell": {"a": 3.426, "c": 9.893}, "sites": [["Sc", "1a", 0, 0, 0], ["Sc", "2g", 0, 0, 0.336], ["Au", "1d", 0.5, 0.5, 0.5], ["Al", "2h", 0.5, 0.5, 0.1649]], "relaxed_in": "r²SCAN", "before_relaxation": {"source": "a calculated one from the Alexandria database", "space_group": "P4/mmm", "cell": {"a": 3.247, "c": 11.191}, "sites": [["Sc", "1a", 0, 0, 0], ["Sc", "2g", 0, 0, 0.3372], ["Au", "1d", 0.5, 0.5, 0.5], ["Al", "2h", 0.5, 0.5, 0.1691]]}}, "notes_on_the_results": {"notes": ["DFT reaches this structure both by itself and after a learned potential has taken the relaxation's first steps. No distortion of lower symmetry was looked for, except any that an order of spins or orbitals brings, so the crystal may be unstable against one.", "No lower state came from starting with parallel or opposed spins. The first, coarse run had moments, which died in the relaxation."]}, "run_times": {"relaxation_and_ground_state": ["The learned potential PET-MAD, first guess at the structure, which DFT may not use (6 atoms): 11 s on 4 vCPUs (AMD EPYC).", "Our DFT code, r²SCAN single point, 13 runs: from 7 s (6 atoms, 288 k-points, light settings) to 25 s (12 atoms, 144 k-points, spin-polarised, light settings) on 4 vCPUs (AMD EPYC), summing to 3.0 min.", "Our DFT code, r²SCAN relaxation, 2 runs (6 atoms, 324 k-points, spin-polarised, 6 steps): 11 to 14 s each on 16 vCPUs (AMD EPYC).", "Our DFT code, r²SCAN relaxation, 3 runs (6 atoms): from 10 s (144 k-points, 4 steps) to 26 s (324 k-points, 11 steps) on 4 vCPUs (AMD EPYC), summing to 46 s.", "Our DFT code, r²SCAN single point with band energies (6 atoms, 384 k-points, bands at 196 k-points): 13 s on 4 vCPUs (AMD EPYC).", "Our DFT code, r²SCAN single point with density of states (6 atoms, 144 k-points, 1,152-point k-mesh for the density of states): 14 s on 4 vCPUs (AMD EPYC).", "Our DFT code, r²SCAN+SOC single point with density of states (6 atoms, 144 k-points, 1,152-point k-mesh for the density of states): 14 s on 16 vCPUs (AMD EPYC).", "Together these used 28 vCPU-minutes."]}}